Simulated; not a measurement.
{"title": "On bare α-Al₂O₃(0001), In(CH₃)₃ converts the oxide: one Al atom leaves with CH₃ ligands, and the rest of the reagent stays", "sort": "conversion", "process": "A model of a step in thermal atomic layer etching. Materials and reagents are varied systematically, so this pair needn't be a known or workable etch.", "surface": "bare α-Al₂O₃(0001). The reacting atom is one of the top Al atoms, chosen for its low coordination. It starts with 3 O as neighbours.", "notation": "Each energy is that of its equation's right side less the left, so it's negative where energy is released. What isn't in square brackets is a gas.", "series": [{"series": "On oxides, In(CH₃)₃ converts the oxide: a metal atom leaves with CH₃ ligands, and the rest of the reagent stays", "what_changes": "the surface", "here": "bare α-Al₂O₃(0001)"}, {"series": "On bare α-Al₂O₃(0001), a reagent converts the oxide: one Al atom leaves with CH₃ ligands, and the rest of the reagent stays", "what_changes": "the reagent", "here": "In(CH₃)₃"}, {"series": "On bare α-Al₂O₃(0001), M(CH₃)₃ converts the oxide: one Al atom leaves with CH₃ ligands, and the rest of the reagent stays", "what_changes": "the central atom M", "here": "In"}], "method": {"slab": "The slab was cut from the bulk crystal, with 4 Al–O₃–Al layers, of which the lowest is held. Its back is bare and relaxed. For this record DFT relaxed all but the 35 held atoms of the slab's 140 (Al₅₆O₈₄), in a periodic cell of 12.58 by 12.58 Å at 120° (1.37 nm²) that is 27.5 Å high.", "dft": "Plane-wave PAW DFT in our DFT code, with a cutoff of 570 eV (around which the plane waves fade out), the Γ point alone, Gaussian smearing of 0.02 eV and a dipole correction. Each gas is one molecule in a box, at the same cutoff. Structures were converged on r²SCAN+rVV10's own forces, to 0.03 eV/Å unless a doubt says otherwise, by our optimiser, in which a learned potential only chooses the next point. Each energy is then a single point with a search for lower electronic states, magnetic ones included. The values in HSE06-D3(BJ), rev-vdW-DF2, RPBE and ωB97M-V are such single points on r²SCAN+rVV10's structures, and not those methods' own minima or saddles. RPBE has no dispersion term, so can put a state that dispersion binds, as it does a large adsorbed molecule, far too high.", "search": "Each changed surface was searched with the potential PET-MAD-S 1.6, learned from r²SCAN without spin, with D3(BJ) added, in 432 relaxations from random starts, short hot dynamics, ligands placed anew and hops of anions. Only forms in which every ligand is whole and bonded to some metal atom or the new centre, and no other metal atom has moved by over 1.6 Å, were counted. Those counts include a deeper search, from new starts and with more moves of anions, for the surface with 1 In in place of its Al atom. Molecules' shapes and spins were searched with the learned potential OrbMol-v2. DFT relaxed the lowest one or few of each, and its own lowest is given. A lower form may exist."}, "known_errors": ["This sort of step hasn't been checked against measurements on surfaces.", "A search with twice the effort and another seed led DFT to a form of one of the changed surfaces over 0.1 eV lower in 11 of 46 repeated cases (by up to 1.33 eV). Those repeats were made without any deeper search. On halides, slabs with 1.5 to 2.1 times the atoms changed 12 cases' energies by 0.076 eV on average (2.1% of their mean size), and by at most 0.22. VASP, on the same structures and where it found the same total moments, changed 26 cases' energies by 0.035 eV on average (1.3% of their mean size), and by at most 0.18. A finer k-mesh changed 24 cases' energies by 0.007 eV on average (0.2% of their mean size), and by at most 0.08.", "With two or more ligands on the atom, one search alone can miss a far lower form. ", "Molecules and crystals passed our check of the changes between like cases, against measured or tabulated enthalpies, which include the vibrations that these energies lack. r²SCAN+rVV10's mean errors, with their shares of the enthalpies' mean size, were 0.17 eV (5%) for 19 sublimations of halides, 0.10 eV (9%) for 13 gaseous dimers and adducts, 0.31 eV (33%) for 9 gas reactions that each exchange two to four F for Cl (half of it from InF₃ alone) and 0.33 eV (35%) for 4 reactions that form gaseous acetylacetonates. In the first two groups its values mostly lie above the enthalpies. On r²SCAN+rVV10's structures the four shares were 4, 8, 50 and 52% in HSE06-D3(BJ); 11, 10, 39 and 46% in rev-vdW-DF2; 43, 42, 41 and 53% in RPBE; 4, 5, 35 and 24% in ωB97M-V.", "Energies are electronic ones, extrapolated to no smearing, with no zero-point, thermal or entropy terms and no spin–orbit coupling. They hold for this slab and coverage, and the slab's size wasn't varied for this case.", "These are differences between minima. No barrier was calculated, nor any decomposition of the ligands, and each gas is the one written molecule, though some would condense or form larger ones.", "A conversion counts from the free reagent and the bare surface, so it includes the binding of all that stays. The merely adsorbed reagent may lie far lower, so a negative value doesn't show that the oxide is etched."], "values": [{"quantity": "energy of the conversion", "definition": "[the starting surface] + In(CH₃)₃ → [the surface with 1 In in place of its Al atom] + Al(CH₃)₃", "eV": {"r²SCAN+rVV10": 3.12, "HSE06-D3(BJ)": 3.17, "rev-vdW-DF2": 3.16, "RPBE": 3.29, "ωB97M-V": 3.26}, "agreement": "The 4 methods with dispersion agree on the sign, and span 0.14 eV, or 4% of r²SCAN+rVV10's value. RPBE, without dispersion, has the same sign as r²SCAN+rVV10."}], "states": {"about": "All of these are r²SCAN+rVV10's, unless a key names another method. An atom's number is its place in the cell, and a bonded neighbour is any atom within about 1.3 times the sum of the covalent radii. A slab's gap and edges are those of the whole thin slab at its k-points, surface states and underside included, so they aren't the material's own. Where a molecule has no bound empty level, its LUMO is a state of its box. The dipole is the whole cell's, and is positive where its positive end is on top. Numbers differ from state to state. Positions are those of the reacting atom, its ligands and their bonded neighbours, or of the atoms around a vacancy, with the vacuum along +z.", "each": [{"state": "the starting surface", "formula": "Al₅₆O₈₄", "bonded_neighbours_Å": {"Al139": "O130 1.69, O126 1.69, O118 1.69"}, "bonds_that_tie_it_to_the_surface_Å": {"Al139": [1.69, 1.69, 1.69]}, "bader_charges_e": {"Al139": 2.55}, "gap_eV": {"r²SCAN+rVV10": 5.37, "HSE06-D3(BJ)": 6.18}, "band_edges_from_the_vacuum_eV": {"r²SCAN+rVV10": {"highest_filled": -6.65, "lowest_empty": -1.28}, "HSE06-D3(BJ)": {"highest_filled": -7.37, "lowest_empty": -1.19}}, "dipole_e_Å": 0.01, "positions_Å": "O118 10.56 3.56 12.62; O126 8.71 5.81 12.62; O130 7.69 3.08 12.62; Al139 8.98 4.15 12.76"}, {"state": "In(CH₃)₃", "formula": "InC₃H₉", "bonded_neighbours_Å": {"In1": "C2 2.17, C6 2.17, C10 2.17"}, "bader_charges_e": {"In1": 1.23, "C10": -0.38}}, {"state": "the surface with 1 In in place of its Al atom", "formula": "Al₅₅InO₈₄", "bonded_neighbours_Å": {"In140": "O126 1.94, O118 1.94, O130 1.94"}, "bonds_that_tie_it_to_the_surface_Å": {"In140": [1.94, 1.94, 1.94]}, "bader_charges_e": {"In140": 1.87}, "gap_eV": {"r²SCAN+rVV10": 3.33, "HSE06-D3(BJ)": 4.36}, "band_edges_from_the_vacuum_eV": {"r²SCAN+rVV10": {"highest_filled": -6.25, "lowest_empty": -2.92}, "HSE06-D3(BJ)": {"highest_filled": -6.98, "lowest_empty": -2.62}}, "dipole_e_Å": 0.23, "positions_Å": "O118 10.74 3.49 12.68; O126 8.67 6.00 12.68; O130 7.54 2.95 12.68; In140 8.98 4.15 13.19"}, {"state": "Al(CH₃)₃", "formula": "AlC₃H₉", "bonded_neighbours_Å": {"Al1": "C2 1.95, C10 1.95, C6 1.95"}, "bader_charges_e": {"Al1": 2.35, "C2": -0.75, "C6": -0.75, "C10": -0.75}, "homo_lumo_gap_eV": {"r²SCAN+rVV10": 5.76, "HSE06-D3(BJ)": 6.41}, "positions_Å": "Al1 8.61 8.16 8.60; C2 8.59 7.18 6.91; H3 7.78 6.46 6.83; H4 8.52 7.86 6.05; H5 9.53 6.63 6.78; C6 7.42 7.62 10.05; H7 7.60 6.58 10.34; H8 7.52 8.23 10.95; H9 6.37 7.66 9.74; C10 9.84 9.66 8.85; H11 9.34 10.53 9.27; H12 10.62 9.39 9.57; H13 10.35 9.97 7.93"}]}, "run_times": ["r²SCAN+rVV10 relaxation in our DFT code, with the learned potential PET-MAD choosing the steps, 2 runs (140 atoms): 36 to 89 s each on 16 vCPUs (AMD EPYC, Intel Xeon).", "r²SCAN+rVV10 single point in our DFT code, with a search for lower electronic states, 2 runs (140 atoms): 47 to 111 s each on 16 vCPUs (AMD EPYC, Intel Xeon).", "search for low forms with the learned potential PET-MAD and D3(BJ), 4 runs (140 to 142 atoms): 1,704 to 5,005 s each on 16 vCPUs (AMD EPYC, Intel Xeon).", "search for low forms with the learned potential PET-MAD and D3(BJ) (140 atoms): 2,277 s on 32 vCPUs (Intel Xeon).", "rev-vdW-DF2 single point in our DFT code, with a search for lower electronic states, 2 runs (140 atoms): 32 to 96 s each on 16 vCPUs (AMD EPYC, Intel Xeon).", "RPBE single point in our DFT code, with a search for lower electronic states, 2 runs (140 atoms): 20 to 34 s each on 16 vCPUs (AMD EPYC).", "HSE06-D3(BJ) single point in our DFT code, with a search for lower electronic states (140 atoms): 16 s on one H200.", "ωB97M-V single point in our DFT code, with a search for lower electronic states (140 atoms): 20 s on one H200.", "search for a molecule's low forms with the learned potential OrbMol-v2, 2 runs (13 atoms): 16 to 18 s each on 8 vCPUs (AMD EPYC).", "r²SCAN+rVV10 relaxation of a molecule in our DFT code, with the learned potential OrbMol-v2 choosing the steps, 2 runs (13 atoms): 20 to 21 s each on 16 vCPUs (AMD EPYC).", "r²SCAN+rVV10 single point of a molecule in our DFT code, with a search for lower electronic states, 2 runs (13 atoms): 50 to 53 s each on 8 vCPUs (AMD EPYC).", "rev-vdW-DF2 single point of a molecule in our DFT code, with a search for lower electronic states, 2 runs (13 atoms): 32 to 33 s each on 8 vCPUs (AMD EPYC).", "RPBE single point of a molecule in our DFT code, with a search for lower electronic states, 2 runs (13 atoms): 19 s each on 8 vCPUs (AMD EPYC).", "HSE06-D3(BJ) single point of a molecule in our DFT code, with a search for lower electronic states (13 atoms): 15 s on one H200.", "ωB97M-V single point of a molecule in our DFT code, with a search for lower electronic states, 2 runs (13 atoms): 19 to 29 s each on one H200.", "HSE06-D3(BJ) single point in our DFT code, with a search for lower electronic states (140 atoms): 16 s on one H100.", "ωB97M-V single point in our DFT code, with a search for lower electronic states (140 atoms): 25 s on one H100.", "HSE06-D3(BJ) single point of a molecule in our DFT code, with a search for lower electronic states (13 atoms): 41 s on 8 vCPUs (AMD EPYC).", "a run of our DFT code that needed more memory (13 atoms): 31 s on 8 vCPUs (AMD EPYC)."]}